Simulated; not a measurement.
{"formula": "MnSb4", "space_group": "C2/m", "property": "relaxed structure and formation energy", "method": {"name": "r²SCAN+rVV10", "program": "dft"}, "notes": ["A learned potential took the relaxation's first steps, and DFT finished it. No distortion of lower symmetry was looked for, except any that an order of spins or orbitals brings, so the crystal may be unstable against one.", "The values with spin–orbit coupling rest on a further run, with no atom moved and the spins started along c. All the others leave it out.", "The hull is built from a list of measured and predicted phases of these elements, in the same method. Most of those were relaxed by a learned potential and then loosely by DFT, which in a few left the potential's cell as it was.", "In our tests the cohesive energies of 22 transition metals missed by 0.4 eV per atom on average, and a compound carries its elements' errors in proportion.", "The states at the Fermi level are averaged over about 0.1 eV.", "A label such as Sb1 counts that element's sites, in the structure's order.", "r²SCAN+rVV10 can give a metal moments that are too large, or that the real one lacks, and can choose the wrong order."], "structure": {"cell": {"a": 12.23, "b": 4.232, "c": 5.786, "beta": 107.82}, "sites": [["Mn", "2a", 0, 0, 0], ["Sb", "4i", 0.2209, 0, 0.3187], ["Sb", "4i", 0.4412, 0, 0.2385]], "relaxed_in": "r²SCAN+rVV10", "before_relaxation": {"source": "a guess, made by putting other elements into another crystal's structure, and relaxing or resizing it with learned potentials", "space_group": "C2/m", "cell": {"a": 12.352, "b": 4.28, "c": 5.854, "beta": 107.38}, "sites": [["Mn", "2a", 0, 0, 0], ["Sb", "4i", 0.2232, 0, 0.3232], ["Sb", "4i", 0.4431, 0, 0.2442]]}}, "values": {"formation_energy_eV_per_atom": -0.001, "energy_above_hull_meV_per_atom": 94, "cohesive_energy_eV_per_atom": 2.93, "band_gap_eV": 0.0, "states_at_fermi_level_per_eV_per_atom": 0.4, "unenhanced_sommerfeld_coefficient_mJ_per_K2_per_mol_of_atoms": 0.93, "density_g_per_cm3": 6.31, "volume_Å3_per_atom": 28.51, "magnetic_order": "antiferromagnetic", "kind_of_order_is_decided_in_this_method": true, "net_moment_μB_per_formula_unit": 0.0, "formation_energy_with_spin_orbit_eV_per_atom": -0.001, "band_gap_with_spin_orbit_eV": 0.0, "states_at_fermi_level_with_spin_orbit_per_eV_per_atom": 0.4, "dimensions_of_bonding": 3, "is_polar": false, "nearest_neighbours_Å": {"Mn–Sb": 2.74}, "neighbours": {"Mn": "6 Sb (4 at 2.74 and 2 at 2.77 Å) [octahedron, angles 79 to 101°]", "Sb1": "1 Mn at 2.77 Å and 3 Sb (1 at 2.87 and 2 at 2.91 Å)", "Sb2": "2 Mn at 2.74 Å and 2 Sb at 2.87 and 2.93 Å"}, "lowest_mixture_of_other_formulas": [{"formula": "Sb", "share_of_atoms": 0.6}, {"formula": "MnSb", "space_group": "P6_3/mmc", "share_of_atoms": 0.4, "formation_energy_eV_per_atom": -0.24, "structure_is_from": "the Materials Project"}], "energy_above_that_mixture_meV_per_atom": 94}, "notes_on_the_results": {"notes": ["The formation energy is relative to antiferromagnetic δ-Mn (lower in r²SCAN+rVV10 than its usual form) and rhombohedral Sb.", "Another structure of this formula, one built by analogy with a form of MnP₄, in space group C2/c, lies 6 meV per atom above the crystal.", "The relaxed crystal is itself among the listed phases, one built by analogy with a form of MnP₄."], "on_the_method": {"known_error": "On compounds with a large volume per atom in our tests, it missed measured formation enthalpies by 0.06 eV per atom and volumes by 1.7% on average. Its competing phases and elements may have used any of our builds. Put on one zero, their energies agreed within 0.13 meV per atom in nine of ten, but about one magnetic run in fifty ended in another state."}}, "run_times": {"relaxation_and_ground_state": ["The learned potential PET-OMat, first guess at the structure, which DFT may not use (5 atoms): 8 s on 4 vCPUs (AMD EPYC).", "r²SCAN+rVV10 single point (5 atoms, 64 k-points, spin-polarised): 7 s on 4 vCPUs (AMD EPYC).", "r²SCAN+rVV10 single point, 13 runs (spin-polarised): from 7 s (10 atoms, 180 k-points, light settings) to 22 s (20 atoms, 96 k-points, light settings) on 16 vCPUs, summing to 2.6 min.", "r²SCAN+rVV10 relaxation, 4 runs (spin-polarised): from 16 s (10 atoms, 144 k-points, 6 steps) to 27 s (10 atoms, 384 k-points, 4 steps) on 16 vCPUs (AMD EPYC), summing to 83 s.", "r²SCAN+rVV10 single point with band energies (10 atoms, 384 k-points, bands at 239 k-points, spin-polarised): 48 s on 16 vCPUs (AMD EPYC).", "r²SCAN+rVV10 single point with density of states (10 atoms, 81 k-points, 648-point k-mesh for the density of states, spin-polarised): 22 s on 16 vCPUs (AMD EPYC).", "r²SCAN+rVV10+SOC single point with density of states (10 atoms, 81 k-points, 648-point k-mesh for the density of states): 67 s on 16 vCPUs (AMD EPYC).", "Together these used 1.7 vCPU-hours."]}}